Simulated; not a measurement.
{"material": "amorphous Si₃₂Ge₂₅Se₄₃", "family": "infrared chalcogenide glasses", "design": {"base": "Se", "second": "Ge", "second_percent": 25, "third": "Si", "third_percent": 32, "fourth": null, "fourth_percent": 0}, "nominal_atomic_percent": {"Ge": 25.0, "Se": 43.0, "Si": 32.0}, "method": "One cell of this glass, which learned potentials quenched from the melt and DFT then relaxed. One cell's values scatter about the glass's. The melts were cooled under a load, which was chosen to bring six trial glasses near their measured densities. So fast a quench leaves more disorder than a real glass has, and the composition may really crystallise or unmix. VASP then calculated the cells in r²SCAN+rVV10 at one k-point, without spin. A learned potential proposes how the ions follow a strain or a field, and directions in which it slides are pinned. That can leave one cell's modulus a fifth too high. The moduli are Voigt's averages, an upper bound. Neighbours are counted within 0.4 Å of the sum of their covalent radii but not across four-membered rings, and their means are over the atoms. The mean bond length averages each kind of bond's median. The formation energy is from the elements' crystals and molecules, with no correction. The electrons' responses are plain r²SCAN's. The spectrum is of independent electrons on a finer mesh, with the empty bands raised by HSE06's shift. Tauc's line is fitted where α is 100,000 to 400,000 per cm. The index is at 1550 nm, from that spectrum alone. The index leaves out the defects' absorption, below the Tauc gap or under 0.25 eV in r²SCAN. A nearly gapless cell's index can be a fifth from the others'.", "check_against_measurements": {"summary": "Against measurements on chalcogenide films and glasses, this method's mean error, and its root-mean-square error in a change, were: density 3% low and 4% (32 cases, and 1 with no value); Young's modulus 14% low and 20% (32 cases); index 7% high and 11% (18 cases); dielectric constant κ 4% high and 24% (8 cases, and 2 with no value); Tauc gap 22% low and 29% (27 cases). Over amorphous materials of all sorts, they were 1% high and 2% for 50 bond lengths, and 1% high and 13% for 53 coordination numbers. Between like materials the Tauc gap did no better than predicting no change. There were too few cases to judge dielectric constant κ. No formation energy or thermal conductivity was compared.", "properties": {"density": {"bar": "met", "least_change_taken_as_resolved": "10%"}, "Young's modulus": {"bar": "missed, with an error in a change of 20%, against a bar of 13% and 44% for predicting no change", "least_change_taken_as_resolved": "22%"}, "refractive index": {"bar": "missed, with an error in a change of 11%, against a bar of 3.5% and 22% for predicting no change", "least_change_taken_as_resolved": "13%"}, "mean bond length": {"bar": "missed, with an error in a change of 2.7% among films, against a bar of 2% and 22% for predicting no change", "least_change_taken_as_resolved": "4%"}, "mean coordination number": {"bar": "missed, with an error in a change of 13% (15% among films), against a bar of 10% and 69% for predicting no change", "least_change_taken_as_resolved": "17%"}}, "failed": {"Tauc gap, between like materials": "an error in a change of 29%, against a bar of 9% and 24% for predicting no change"}}, "atoms_in_the_cell": {"Ge": 25, "Se": 43, "Si": 32}, "density_g_per_cm3": 3.922, "youngs_modulus_gpa": 41.711, "mean_coordination": 3.12, "mean_bond_length_angstrom": 2.389, "formation_energy_ev_per_atom": -0.146, "bulk_modulus_gpa": 28.526, "shear_modulus_gpa": 16.601, "failures": [], "structure_from_the_learned_potential": {"cubic_cell_side_angstrom": 13.837, "positions_angstrom": {"Ge": [[0.155, 2.421, 0.818], [8.172, 3.252, 0.801], [12.112, 13.296, 11.519], [13.097, 12.564, 1.749], [11.172, 0.354, 1.097], [7.036, 1.376, 6.058], [4.493, 12.336, 6.023], [12.1, 1.861, 11.511], [6.514, 10.754, 9.591], [0.033, 12.446, 13.13], [12.737, 10.213, 2.809], [7.05, 13.245, 0.508], [9.933, 10.603, 6.972], [10.022, 2.436, 10.396], [5.737, 9.933, 3.427], [9.594, 1.853, 2.492], [5.201, 12.538, 10.629], [1.887, 3.054, 10.977], [11.66, 2.551, 13.816], [5.6, 0.232, 2.456], [10.557, 9.463, 1.589], [0.557, 0.714, 2.606], [2.833, 1.43, 9.435], [5.606, 11.761, 12.934], [7.54, 1.124, 3.686]], "Se": [[1.588, 12.523, 7.119], [8.271, 3.039, 7.229], [0.891, 9.941, 9.84], [3.089, 6.82, 10.526], [5.663, 8.732, 10.523], [4.724, 8.156, 7.135], [12.909, 13.108, 9.29], [3.607, 12.388, 0.371], [10.377, 7.183, 2.631], [13.005, 6.985, 9.618], [2.43, 5.984, 0.353], [2.682, 0.229, 3.791], [8.227, 5.021, 12.995], [0.884, 8.921, 2.354], [12.5, 9.124, 12.689], [9.466, 12.593, 0.117], [2.443, 9.436, 13.067], [5.905, 7.921, 0.533], [6.376, 12.348, 4.146], [0.048, 4.464, 2.054], [9.98, 4.793, 9.943], [11.6, 2.652, 6.885], [2.147, 5.772, 7.543], [12.385, 5.452, 12.766], [5.5, 4.657, 5.79], [5.51, 4.232, 9.823], [11.98, 11.869, 6.24], [0.783, 9.073, 6.189], [3.222, 6.919, 3.979], [2.088, 3.594, 4.608], [3.457, 10.73, 4.224], [8.651, 9.448, 12.474], [9.58, 13.336, 8.064], [11.156, 8.444, 6.015], [12.893, 1.446, 4.298], [6.552, 4.406, 2.179], [10.428, 9.84, 9.331], [6.989, 1.521, 13.04], [10.284, 3.823, 3.626], [12.952, 5.391, 5.263], [3.911, 2.697, 0.462], [7.884, 7.463, 5.571], [9.197, 10.466, 3.522]], "Si": [[0.825, 4.314, 6.351], [8.26, 0.972, 11.123], [1.586, 1.001, 7.423], [12.719, 10.024, 5.236], [13.707, 2.588, 7.792], [1.136, 12.131, 9.342], [9.631, 12.862, 11.586], [2.019, 2.055, 13.168], [6.403, 11.122, 7.207], [3.872, 6.273, 6.093], [2.042, 8.87, 4.312], [12.171, 5.056, 10.496], [4.941, 2.483, 6.475], [2.176, 13.544, 12.786], [13.519, 3.175, 10.097], [8.821, 10.806, 10.589], [13.457, 7.236, 11.856], [4.169, 4.762, 13.316], [2.862, 13.186, 10.562], [6.275, 5.62, 0.213], [9.552, 8.401, 4.3], [7.305, 13.336, 7.592], [0.543, 10.304, 12.138], [1.929, 7.314, 12.408], [12.575, 3.678, 3.736], [3.633, 4.679, 11.05], [2.873, 1.701, 5.569], [4.993, 2.207, 8.858], [6.371, 9.359, 12.6], [9.938, 1.79, 8.136], [6.336, 9.175, 5.748], [6.465, 0.487, 9.604]]}}, "structure_relaxed_by_dft": {"cubic_cell_side_angstrom": 13.728, "positions_angstrom": {"Ge": [[0.053, 2.389, 0.814], [8.895, 4.942, 0.787], [11.97, 13.228, 11.423], [13.031, 12.333, 1.647], [11.099, 0.127, 1.063], [6.975, 1.243, 6.085], [4.386, 12.263, 5.912], [11.958, 1.892, 11.525], [6.388, 10.643, 9.517], [0.035, 12.376, 12.965], [12.669, 10.022, 2.709], [7.064, 13.284, 0.461], [9.852, 10.445, 6.884], [9.899, 2.405, 10.342], [6.148, 9.805, 3.289], [10.307, 0.941, 3.286], [5.133, 12.459, 10.577], [1.844, 3.092, 10.907], [11.35, 2.484, 0.14], [5.8, 0.476, 2.455], [10.49, 9.132, 1.551], [0.553, 0.619, 2.507], [2.806, 1.433, 9.403], [5.534, 11.786, 12.886], [7.885, 0.693, 3.901]], "Se": [[1.58, 12.367, 7.073], [8.162, 2.988, 7.192], [0.786, 9.84, 9.73], [2.898, 6.803, 10.366], [5.437, 8.706, 10.499], [4.707, 8.035, 7.016], [12.776, 13.0, 9.19], [3.578, 12.407, 0.502], [10.385, 6.85, 2.71], [12.804, 6.971, 9.501], [2.208, 5.883, 0.29], [2.63, 0.091, 3.751], [7.766, 5.782, 12.452], [0.856, 8.643, 2.304], [12.298, 9.113, 12.605], [9.366, 12.272, 0.168], [2.398, 9.424, 12.941], [5.377, 8.128, 0.539], [6.409, 12.318, 4.071], [13.597, 4.445, 2.064], [9.793, 4.759, 9.827], [11.492, 2.578, 6.849], [2.201, 5.584, 7.421], [12.185, 5.42, 12.637], [5.456, 4.503, 5.545], [5.473, 4.247, 9.718], [11.866, 11.81, 6.052], [0.929, 9.096, 6.07], [3.237, 6.778, 3.849], [1.866, 3.386, 4.477], [3.622, 10.584, 3.998], [8.461, 9.367, 12.381], [9.521, 13.165, 7.971], [11.234, 8.37, 5.995], [12.721, 1.308, 4.272], [6.802, 5.068, 2.12], [10.293, 9.68, 9.247], [7.43, 1.707, 13.159], [10.029, 3.366, 3.45], [12.713, 5.294, 5.283], [3.973, 2.717, 0.383], [7.955, 7.309, 5.776], [9.088, 10.153, 3.478]], "Si": [[0.765, 4.216, 6.282], [8.177, 0.963, 11.141], [1.587, 0.953, 7.387], [12.716, 9.972, 5.113], [13.583, 2.514, 7.772], [1.095, 12.027, 9.297], [9.534, 12.704, 11.51], [1.983, 2.12, 13.109], [6.263, 11.032, 7.157], [3.894, 6.16, 5.941], [2.152, 8.796, 4.174], [11.983, 5.032, 10.355], [4.884, 2.404, 6.366], [2.168, 13.51, 12.735], [13.363, 3.171, 10.034], [8.688, 10.693, 10.482], [13.236, 7.227, 11.747], [4.088, 4.828, 13.21], [2.818, 13.075, 10.518], [6.064, 5.929, 0.164], [9.556, 8.135, 4.383], [7.233, 13.177, 7.645], [0.49, 10.234, 12.016], [1.818, 7.313, 12.285], [12.301, 3.626, 3.725], [3.59, 4.718, 10.942], [2.827, 1.594, 5.496], [4.959, 2.216, 8.778], [6.166, 9.41, 12.539], [9.837, 1.73, 8.105], [6.401, 9.05, 5.708], [6.414, 0.51, 9.599]]}}, "run_times": ["melt and quench on a learned NEP in LAMMPS, and an anneal on PET-MAD-S 1.6, 6 runs (100 atoms): 1,184 to 1,208 s each on 4 vCPUs (AMD EPYC).", "r²SCAN+rVV10 relaxation in VASP, 6 runs (100 atoms): 371 to 1,077 s each on 16 vCPUs (AMD EPYC, Intel Xeon).", "r²SCAN response to a field in VASP, 4 runs (100 atoms): 1,018 to 1,709 s each on 16 vCPUs (AMD EPYC, Intel Xeon).", "r²SCAN+rVV10 force constants in VASP, 4 runs (100 atoms): 380 to 569 s each on 16 vCPUs (AMD EPYC, Intel Xeon).", "r²SCAN+rVV10 elastic constants in VASP, 6 runs (100 atoms): 763 to 917 s each on 16 vCPUs (AMD EPYC, Intel Xeon).", "HSE06 levels in VASP, 4 runs (100 atoms): 132 to 202 s each on 16 vCPUs (Intel Xeon).", "r²SCAN optical spectrum in VASP, 4 runs (100 atoms): 357 to 447 s each on 16 vCPUs (AMD EPYC, Intel Xeon)."]}